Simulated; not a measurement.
{"formula": "Y3Mg3IrPdCu", "space_group": "P-6", "property": "surface energy and work function", "of": {"face": "(1 0 -1 0)", "terminations": ["MgCu, with Y at 0.09 Å beneath it as cut", "Mg, with Pd at 0.57 Å beneath it as cut"]}, "method": {"name": "r²SCAN on a slab", "program": "dft", "known_error": "In our r²SCAN tests, work functions were 0.2 eV too low on average and up to 0.7 (37 faces of 16 crystals), and five elements' mean surface energies within 21% of measurement; compounds' are untested."}, "notes": ["The surface stress is rough: in our test on one face of a metal, it went from 0.8 to 1.9 N/m with the mesh and the thickness.", "The cut breaks 13.6 Y–Mg (3.38 Å), 6.8 Mg–Cu (2.69 Å), 6.8 Mg–Mg (3.15 Å), 6.8 Y–Pd (3.05 Å), 3.4 Mg–Pd (2.87 Å) and 3.4 Y–Cu (3.09 Å) bonds per nm², for the two new faces together.", "The slab's two sides differ, so its energy and stress are their means, and any pair of numbers is in the order of the terminations.", "The slab is bare and stoichiometric. A learned potential (PET-OMat) chose its cut and starting positions, from which r²SCAN relaxed it, with its middle held. A reconstruction may have been missed, and no other thickness was tried.", "The values leave out spin–orbit coupling."], "values": {"mean_surface_energy_J_per_m2": 1.09, "work_function_eV": [3.35, 3.55], "mean_tensile_surface_stress_averaged_over_directions_N_per_m": 0.5, "outer_atoms_move_out_from_slab_middle_A": [{"Mg": 0.05, "Cu": -0.2}, {"Mg": 0.0}]}, "structure": {"cell": {"a": 7.451, "c": 3.95}, "sites": [["Y", "3j", 0.0747, 0.3193, 0], ["Mg", "3k", 0.4224, 0.3335, 0.5], ["Ir", "1b", 0, 0, 0.5], ["Pd", "1d", "1/3", "2/3", 0.5], ["Cu", "1e", "2/3", "1/3", 0]], "relaxed_in": "r²SCAN", "starting_structure": "a calculated one from the Open Quantum Materials Database", "slab": {"atoms": 18, "thickness_A": 12.9, "surface_cell": {"a": 3.95, "b": 7.45, "gamma": 90.0}}}, "ground_state": {"method": "r²SCAN", "program": "dft", "energy_above_hull_meV_per_atom": 0, "magnetic_order": "none"}, "notes_on_the_results": {"notes": ["Another cut of this face gives 1.1 J/m², as the mean of its two sides."]}, "run_times": {"this_property": ["The learned potential PET-OMat, first guess at the structure, which DFT may not use (9 atoms): 11 s on 4 vCPUs (AMD EPYC).", "The learned potential PET-OMat, screening and relaxations of candidate slabs, 3 runs (at most 112 atoms): from 27 s (1 face) to 4.2 min (12 faces) on 16 vCPUs (AMD EPYC), summing to 6.2 min.", "r²SCAN relaxation in a fixed cell, 5 runs (cell with vacuum): from 38 s (18 atoms, 50 k-points, 5 steps) to 2.7 min (36 atoms, 30 k-points, 6 steps) on 16 vCPUs, summing to 6.8 min.", "r²SCAN single point, 9 runs: from 9 s (9 atoms, 1,088 k-points) to 2.1 min (36 atoms, 56 k-points, cell with vacuum) on 16 vCPUs, summing to 8.2 min.", "Together these used 5.7 vCPU-hours.", "These runs were for 5 cuts of its faces together."]}}